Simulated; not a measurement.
{"formula": "Tl2Np2HfS6", "space_group": "C2/m", "property": "refractive index and optical absorption", "method": {"name": "r²SCAN+rVV10 by independent particles, moved to HSE06's gap, without excitons, local fields, phonons or spin–orbit coupling", "program": "dft", "known_error": "We have no test on magnets, and in our tests on 54 other crystals with direct gaps over 1.2 eV, it missed the refractive index measured below the gap by 3% on average."}, "notes": ["Spin–orbit coupling, which is left out, splits a partly filled f shell, and may change the gap and this spectrum markedly.", "The onsets share the error of HSE06's gap. We have no test on such magnets, and in our tests on four magnetic dioxides of actinides HSE06 missed the measured gap by 0.3 eV on average.", "The remaining notes are on the crystal's structure and ground state.", "A partly filled 5f shell has several states in r²SCAN, and a calculation can end in one that is up to 0.1 eV per atom above the lowest, with another gap and another ranking of the magnetic orders.", "The ground state's moments on neptunium are the spins alone, without the orbital moments that spin–orbit coupling brings. The real moments on neptunium, and their order, may be quite different, or they may vanish.", "r²SCAN puts the filled 5f levels of neptunium too high and the empty ones too low, so the real gap may be much wider than r²SCAN's.", "With spin–orbit coupling a gap in r²SCAN+rVV10 is usually too narrow, so it needn't be nearer the real one than the gap without.", "r²SCAN+rVV10 can choose the wrong magnetic order, or give one to a crystal that really has none."], "values": {"refractive_index_at_long_wavelengths": 2.7, "electronic_permittivity": 7.3, "refractive_index_at_589_nm": 3.62, "refractive_index_at_589_nm_by_polarisation": {"perpendicular to the ab plane": 2.73, "at 28° from b": 3.85, "at 28° from a": 4.18}, "birefringence_at_long_wavelengths": 0.331, "birefringence_at_589_nm": 1.458, "abbe_number": null, "onset_of_direct_absorption_at_1_per_μm_eV": 2.0, "onset_above_band_gap_eV": 0.11, "onset_of_direct_absorption_at_10_per_μm_eV": 2.06, "direct_absorption_at_589_nm_per_μm": 19, "efficiency_of_an_ideal_solar_cell_0.5_μm_thick_by_direct_absorption_percent": 21.2}, "structure": {"cell": {"a": 6.901, "b": 11.837, "c": 7.758, "beta": 107.58}, "sites": [["Tl", "4g", 0, 0.1713, 0], ["Np", "4h", 0, 0.3339, 0.5], ["Hf", "2c", 0, 0, 0.5], ["S", "4i", 0.2377, 0, 0.3008], ["S", "8j", 0.2219, 0.1545, 0.6957]], "relaxed_in": "r²SCAN+rVV10", "starting_structure": "a calculated one from the Alexandria database"}, "ground_state": {"method": "r²SCAN+rVV10", "program": "dft", "energy_above_hull_meV_per_atom": 51, "magnetic_order": "antiferromagnetic"}, "notes_on_the_results": {"notes": ["Every transition is moved up by 0.88 eV, which makes the least direct gap 1.99 eV, as in HSE06. The band gap in HSE06 is 1.89 eV, and without phonons nothing is absorbed between the two.", "The transition across r²SCAN+rVV10's least direct gap is forbidden or nearly so: its Kane energy 2|p|²/m is under 0.01 eV. The first transition at that point whose mean Kane energy is 1 eV or more lies 1.59 eV higher. But absorption is strong just above that gap, so the transition across the least direct gap doesn't describe the edge.", "Some polarisation reaches 1 per μm at 1.99 eV, and at 2.37 eV all of them do, a spread of 0.38 eV. The first polarisation lies at 22° from b and the last nearly perpendicular to the ab plane, 85° apart.", "Up to 9 eV, the mean ε₂, smoothed by 0.1 eV, has peaks of 5.1 at 2.5 eV and 8.4 at 5.6 eV.", "Light of 589 nm lies above the direct gap, so the index there is the real part of a complex one, which we haven't tested and which can change fast with the wavelength. The mean index doesn't rise from 656 nm to 486, where it is 3.21 and 2.96, so it has no Abbe number.", "The mean indices, the absorption, its onsets and the efficiency are from n and k averaged over the three principal polarisations, whose permittivities are the eigenvalues of the complex tensor. The electronic permittivity is the mean of those eigenvalues in the static limit, and so needn't be the mean index squared. At 589 nm the three polarisations have indices of 2.73, 3.76 and 4.37, and coefficients 4πk/λ of 0.25, 11 and 47 per μm. The principal polarisations aren't all linear here, so their indices differ from those of linear ones, which give the birefringence. The onsets that are given for single polarisations are for linear ones, which needn't be these. Where the polarisations differ much, a real film or powder can be far from their mean, depending on its grains' size and orientation.", "Sunlight (AM1.5G) offers 17.3 mA/cm² above the band gap of 1.89 eV, of which a film 500 nm thick on a mirror, with no reflection at its front, absorbs 14.6 by direct transitions. With only the radiative loss of a perfect absorber with that gap, a film's efficiency would be 21.2%.", "In a magnet one shift for all transitions is crude, and those within an ion's own shell, which colour many such crystals, are missing. Its magnetic order, with its orbitals, has less symmetry than the given structure, and so adds to any difference between polarisations. Domains, or warmth, would average that part out. With Tl and Np, spin–orbit coupling could lower the edge by anything from almost nothing to about 1.2 eV, and no value from this spectrum is corrected for that. If p, d or f levels of Tl and Np form a band edge, spin–orbit coupling mixes them, which can brighten a weak or forbidden transition, though not one that parity forbids, and can shrink the spread between polarisations. r²SCAN+rVV10 misplaces the f levels of Np, so the transitions from or to them are unreliable."]}, "run_times": {"this_property": ["HSE06 single point with band energies, 2 runs (22 atoms, 18 k-points, bands at 9 k-points, spin-polarised): 24 to 29 min each on 32 vCPUs (Intel Xeon).", "PBEsol+U single point, 2 runs (22 atoms, 6 k-points, spin-polarised): 37 s to 8.9 min each on 4 vCPUs (Intel Xeon).", "PBEsol+U search for the lowest filling of the orbitals (22 atoms, 6 k-points, spin-polarised, light settings): 1.7 min on 4 vCPUs (Intel Xeon).", "r²SCAN+rVV10 single point with independent-particle optics, with its SCF unconverged, 4 runs (22 atoms, 90 k-points, spin-polarised): from 5.5 min (166 empty bands) to 30 min (1 k-point for the optics, 92 empty bands) on 16 vCPUs, summing to 65 min.", "r²SCAN+rVV10 single point with independent-particle optics, 2 runs (22 atoms, 90 k-points, spin-polarised): 14 min (1 k-point for the optics, 92 empty bands) and 70 min (166 empty bands, k·p interpolation between the k-points) on 32 vCPUs.", "Together these used 92 vCPU-hours."]}}